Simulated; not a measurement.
{"formula": "Y5RhSe4", "space_group": "I4/mmm", "property": "Bader charges", "method": {"name": "r²SCAN, with Bader's analysis of the density", "program": "our DFT code", "known_error": "In our tests on over 100 crystals, our DFT code's and VASP's mean charges of an element differed by 0.01 e in the median, and by about 0.3 e at most, in perchlorates, where our DFT code's match a calculation with all the electrons."}, "notes": ["Sites are numbered by element in the order of the structure's list, and are given only where an element's atoms differ by 0.05 e or more.", "A Bader charge is not an oxidation state: in a salt it's usually smaller, and in an alloy it also counts how the atoms share the space.", "Our own script averages the atoms' charges, and gives any maximum of the density on a bond between two like atoms of a non-metal or metalloid to those atoms.", "Electrons between the atoms, as in an electride, count as an atom's unless the density has a maximum there."], "values": {"mean_charges_e": {"Y": 1.7, "Rh": -2.16, "Se": -1.59}, "charges_of_unlike_sites_e": {"Y1": 1.69, "Y2": 1.67, "Y3": 1.73, "Se1": -1.52, "Se2": -1.65}, "mean_basin_volumes_Å3": {"Y": 16.1, "Rh": 33.0, "Se": 31.6}}, "structure": {"cell": {"a": 4.06, "c": 29.065}, "sites": [["Y", "2a", 0, 0, 0], ["Y", "4e", 0, 0, 0.2062], ["Y", "4e", 0, 0, 0.4088], ["Rh", "2b", 0, 0, 0.5], ["Se", "4e", 0, 0, 0.1044], ["Se", "4e", 0, 0, 0.3058]], "relaxed_in": "r²SCAN", "starting_structure": "a calculated one from the Alexandria database"}, "ground_state": {"method": "r²SCAN", "program": "our DFT code", "energy_above_hull_meV_per_atom": 49, "magnetic_order": "none"}, "run_times": {"this_property": ["Our DFT code, r²SCAN single point with Bader charges (10 atoms, 400 k-points): 30 s on 4 vCPUs (AMD EPYC)."]}}